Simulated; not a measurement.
{"material": "amorphous In₂Ti₂O₇ on Ge₇Sn", "family": "amorphous insulators on silicon, germanium and other cubic channels", "design": {"channel": "Ge7Sn", "host": "In", "guest": "Ti", "share": 0.5, "nitrogen": 0}, "what": "one periodic stack of amorphous In₂Ti₂O₇ and Ge₇Sn(001), with two interfaces", "formula": "In26Sn12Ti26Ge76O107", "method": "A stack is periodic, with two abrupt interfaces on Ge₇Sn(001), and has no native oxide, interlayer, hydrogen or fixed charge. The insulator has just enough extra anions to take the electrons of the faces' cut bonds. The channel is an unstrained, ordered cell of eight atoms, and not a random alloy. The insulator was melted and quenched between the faces by the learned potential PET-MAD, with every mass set to 25 u, under restraints that keep the channel whole, its back bonds free of anions, the anions apart and the film unpolarised. Then r²SCAN relaxed it for up to about eight steps at one k-point, with the channel's inner planes held, and lined up the two sides by the potentials at their atoms. The insulator's edges are medians over 6 cells of the glass alone, which PET-MAD quenched and r²SCAN relaxed. They are from PBE0 with 1/ε∞ of exact exchange, in one snapshot of PET-MAD's zero-point and 300 K vibrations. The channel's edges are HSE06's at r²SCAN's lattice, with the valence edge raised as spin–orbit coupling raises r²SCAN's. The code is our DFT code, but for the channel's lattice and spin–orbit shift and the glass's ε∞, which are VASP's.", "check_against_measurements": {"summary": "This method failed its check, against internal photoemission from one group on 12 channels and photoemission from seven groups on silicon. Between channels, a change in the insulator's conduction edge over the channel's valence edge was 0.68 eV off (root mean square), where 0.5 was allowed and predicting no change gives 0.70. A change of insulator was 0.69 eV off for electrons, against 0.64, and 0.87 for holes, against 0.92. Without silica, both were about twice as far off as predicting no change. Against internal photoemission, the conduction edges of insulators other than silica lay 0.5 eV too low on silicon, on average, and 0.5 eV too high on germanium. Barriers for holes were 0.7 eV too high on average, and Al₂O₃'s and HfO₂'s on silicon 0.9 to 2.3 eV too high. Nine of the alloy channels weren't compared, SiGe among them. The channel's gap, which the barrier for electrons subtracts, is unchecked, as are the density, the permittivity and the bonds.", "properties": {}}, "caveats": ["The potential feels no long-range field, and it sets where the ions near the interface end up, and so the interface's dipole. Melting eight pairs again in r²SCAN moved their mean barriers by up to 0.7 eV, and the standard errors leave that out.", "A stack has a gap if r²SCAN gives it over 0.3 eV at its one k-point. The others are averaged in, and the mean is unsound if they are the majority.", "By our own rule, a cell is partly crystallised if its cations' strongest Bragg peak is over half a perfect crystal's. Glassy ones have 0.15 to 0.4 of it, and some lie between.", "The hybrid's gaps of these glasses can miss those of real films by about 2 eV either way. Silica's is 9.9 eV against a measured 8.9 (Afanas'ev and Stesmans, 2000)."], "caution": "Some of these results are doubtful; see the notes after them.", "this_stack": {"electron_barrier_ev": 0.863, "hole_barrier_ev": 3.519, "r2scan_gap_at_one_k_point_ev": 0.444}, "mean_of_all_stacks": {"electron_barrier_ev": 0.97, "hole_barrier_ev": 3.413, "percent_with_a_gap": 90.0}, "partly_crystallised": false, "strongest_bragg_peak_of_the_cations": 0.209, "mean_atom_of_the_channel_faces": {"bonds_to_insulator_anions": 2.062, "bonds_to_insulator_cations": 0.062, "bonds_along_the_face": 0.0, "share_with_under_four_bonds": 0.0}, "largest_force_left_ev_angstrom": 0.391, "quench_ps": 14.7, "structure_from_learned_potential": {"lattice_angstrom": [[11.592, 0.0, 0.0], [0.0, 11.592, 0.0], [0.0, 0.0, 35.151]], "sites_fractional": [["Ge", 0.0009, 0.9751, 0.4131], ["Ge", 0.2611, 0.2932, 0.42], ["Ge", 0.0055, 0.5174, 0.4224], ["Ge", 0.305, 0.8156, 0.414], ["Ge", 0.5097, 0.0145, 0.4046], ["Ge", 0.7091, 0.2119, 0.4233], ["Ge", 0.4927, 0.4725, 0.4177], ["Ge", 0.7748, 0.7903, 0.4141], ["Ge", 0.1314, 0.4003, 0.3763], ["Sn", 0.358, 0.1438, 0.372], ["Ge", 0.1385, 0.8769, 0.3704], ["Sn", 0.3862, 0.6329, 0.3772], ["Ge", 0.6286, 0.3634, 0.3757], ["Sn", 0.8787, 0.1333, 0.3779], ["Ge", 0.6363, 0.8854, 0.3695], ["Sn", 0.8723, 0.6272, 0.3737], ["Ge", 0.0094, 0.2643, 0.3341], ["Ge", 0.2477, 0.0016, 0.3284], ["Ge", 0.0083, 0.7525, 0.3307], ["Ge", 0.2533, 0.5082, 0.3314], ["Ge", 0.5036, 0.2566, 0.3302], ["Ge", 0.7576, 0.0075, 0.3297], ["Ge", 0.5106, 0.7566, 0.3308], ["Ge", 0.7448, 0.4923, 0.3321], ["Ge", 0.125, 0.125, 0.2899], ["Ge", 0.375, 0.375, 0.2899], ["Ge", 0.125, 0.625, 0.2899], ["Ge", 0.375, 0.875, 0.2899], ["Ge", 0.625, 0.125, 0.2899], ["Ge", 0.875, 0.375, 0.2899], ["Ge", 0.625, 0.625, 0.2899], ["Ge", 0.875, 0.875, 0.2899], ["Ge", 0.0041, 0.9959, 0.2501], ["Ge", 0.2459, 0.2541, 0.2501], ["Ge", 0.0041, 0.4959, 0.2501], ["Ge", 0.2459, 0.7541, 0.2501], ["Ge", 0.5041, 0.9959, 0.2501], ["Ge", 0.7459, 0.2541, 0.2501], ["Ge", 0.5041, 0.4959, 0.2501], ["Ge", 0.7459, 0.7541, 0.2501], ["Ge", 0.125, 0.375, 0.2075], ["Sn", 0.375, 0.125, 0.2075], ["Ge", 0.125, 0.875, 0.2075], ["Sn", 0.375, 0.625, 0.2075], ["Ge", 0.625, 0.375, 0.2075], ["Sn", 0.875, 0.125, 0.2075], ["Ge", 0.625, 0.875, 0.2075], ["Sn", 0.875, 0.625, 0.2075], ["Ge", 0.0041, 0.2541, 0.1649], ["Ge", 0.2459, 0.9959, 0.1649], ["Ge", 0.0041, 0.7541, 0.1649], ["Ge", 0.2459, 0.4959, 0.1649], ["Ge", 0.5041, 0.2541, 0.1649], ["Ge", 0.7459, 0.9959, 0.1649], ["Ge", 0.5041, 0.7541, 0.1649], ["Ge", 0.7459, 0.4959, 0.1649], ["Ge", 0.125, 0.125, 0.125], ["Ge", 0.375, 0.375, 0.125], ["Ge", 0.125, 0.625, 0.125], ["Ge", 0.375, 0.875, 0.125], ["Ge", 0.625, 0.125, 0.125], ["Ge", 0.875, 0.375, 0.125], ["Ge", 0.625, 0.625, 0.125], ["Ge", 0.875, 0.875, 0.125], ["Ge", 0.0084, 0.9935, 0.0843], ["Ge", 0.2521, 0.2508, 0.0835], ["Ge", 0.004, 0.4979, 0.0837], ["Ge", 0.2408, 0.7618, 0.0831], ["Ge", 0.5036, 0.9904, 0.0854], ["Ge", 0.7459, 0.2572, 0.0863], ["Ge", 0.5022, 0.4936, 0.0857], ["Ge", 0.7548, 0.7505, 0.0835], ["Ge", 0.1372, 0.3868, 0.0435], ["Sn", 0.3616, 0.0974, 0.0401], ["Ge", 0.097, 0.855, 0.0374], ["Sn", 0.3775, 0.6277, 0.0442], ["Ge", 0.6201, 0.3691, 0.0446], ["Sn", 0.8761, 0.1301, 0.0449], ["Ge", 0.6328, 0.8746, 0.0443], ["Sn", 0.8744, 0.6165, 0.0359], ["Ge", 0.0224, 0.254, 0.0058], ["Ge", 0.2045, 0.0022, 0.9911], ["Ge", 0.9998, 0.6768, 0.9756], ["Ge", 0.2318, 0.5302, 0.9983], ["Ge", 0.5279, 0.2113, 0.0079], ["Ge", 0.7307, 0.0169, 0.0029], ["Ge", 0.5397, 0.7253, 0.0049], ["Ge", 0.7141, 0.4958, 0.9964], ["O", 0.3119, 0.8511, 0.7718], ["O", 0.6706, 0.0538, 0.7053], ["O", 0.0755, 0.9853, 0.5835], ["Ti", 0.5692, 0.5411, 0.7363], ["O", 0.0162, 0.622, 0.4616], ["In", 0.1866, 0.3211, 0.6312], ["O", 0.6835, 0.1891, 0.878], ["O", 0.9574, 0.3447, 0.5294], ["O", 0.4804, 0.795, 0.9649], ["In", 0.8644, 0.1892, 0.8707], ["Ti", 0.0818, 0.4911, 0.8192], ["O", 0.6556, 0.7302, 0.6877], ["O", 0.7441, 0.4201, 0.9543], ["In", 0.5986, 0.313, 0.6751], ["O", 0.3199, 0.353, 0.7628], ["In", 0.2379, 0.254, 0.5172], ["O", 0.2414, 0.2742, 0.9128], ["O", 0.0708, 0.0241, 0.4535], ["O", 0.853, 0.1644, 0.6739], ["O", 0.4906, 0.6694, 0.7475], ["O", 0.2268, 0.0762, 0.5273], ["O", 0.0052, 0.3038, 0.9588], ["O", 0.7478, 0.2689, 0.4678], ["O", 0.3572, 0.8615, 0.8999], ["O", 0.5163, 0.4754, 0.6906], ["O", 0.7111, 0.3119, 0.7253], ["O", 0.7309, 0.7359, 0.4579], ["O", 0.7633, 0.86, 0.7452], ["Ti", 0.9242, 0.8676, 0.662], ["In", 0.5211, 0.149, 0.8578], ["Ti", 0.8941, 0.9338, 0.9237], ["O", 0.2674, 0.4823, 0.6236], ["O", 0.8953, 0.8748, 0.4303], ["Ti", 0.8581, 0.3719, 0.4875], ["O", 0.3201, 0.6449, 0.6895], ["Ti", 0.6763, 0.8867, 0.7076], ["In", 0.3775, 0.8002, 0.7177], ["O", 0.8028, 0.9429, 0.967], ["O", 0.4304, 0.615, 0.9], ["O", 0.6545, 0.6624, 0.8201], ["O", 0.7028, 0.1395, 0.7727], ["O", 0.3196, 0.9971, 0.5954], ["Ti", 0.8009, 0.6394, 0.6928], ["O", 0.1842, 0.2524, 0.5747], ["O", 0.2107, 0.747, 0.6016], ["Ti", 0.3685, 0.5228, 0.6653], ["O", 0.8282, 0.3695, 0.8801], ["O", 0.2742, 0.9296, 0.6846], ["O", 0.217, 0.0119, 0.9403], ["O", 0.4002, 0.0245, 0.8377], ["O", 0.643, 0.7519, 0.5983], ["O", 0.0348, 0.9692, 0.6748], ["Ti", 0.4655, 0.7649, 0.9148], ["O", 0.6871, 0.8989, 0.8176], ["Ti", 0.6601, 0.2997, 0.7777], ["In", 0.8646, 0.4403, 0.7477], ["O", 0.369, 0.0934, 0.7608], ["Ti", 0.3211, 0.2592, 0.7225], ["In", 0.0116, 0.7079, 0.8876], ["O", 0.6019, 0.1037, 0.4341], ["O", 0.4753, 0.2273, 0.712], ["O", 0.3288, 0.2606, 0.836], ["O", 0.0129, 0.8962, 0.8826], ["In", 0.6626, 0.3614, 0.9047], ["O", 0.4506, 0.2804, 0.971], ["O", 0.4899, 0.3226, 0.8926], ["O", 0.7739, 0.9213, 0.6585], ["O", 0.6261, 0.6166, 0.9824], ["In", 0.2653, 0.7341, 0.8239], ["O", 0.1847, 0.1389, 0.64], ["In", 0.8607, 0.6735, 0.4908], ["In", 0.8111, 0.5265, 0.8396], ["O", 0.032, 0.272, 0.8834], ["O", 0.9087, 0.7507, 0.6955], ["O", 0.413, 0.1034, 0.9057], ["O", 0.0992, 0.3214, 0.8097], ["O", 0.9295, 0.0865, 0.9184], ["O", 0.5469, 0.4256, 0.7696], ["Ti", 0.1813, 0.2808, 0.856], ["O", 0.218, 0.9043, 0.8402], ["O", 0.7811, 0.9135, 0.8893], ["Ti", 0.8656, 0.4544, 0.64], ["O", 0.7279, 0.5667, 0.736], ["O", 0.1529, 0.0579, 0.7939], ["O", 0.3374, 0.6183, 0.5264], ["In", 0.0401, 0.1803, 0.7749], ["O", 0.4629, 0.598, 0.6286], ["Ti", 0.0601, 0.9665, 0.8377], ["Ti", 0.4116, 0.3596, 0.8057], ["O", 0.6492, 0.5102, 0.8705], ["O", 0.1134, 0.1335, 0.9893], ["O", 0.2952, 0.3587, 0.6815], ["Ti", 0.1671, 0.0502, 0.6823], ["In", 0.5402, 0.0876, 0.7461], ["O", 0.0148, 0.3841, 0.6201], ["In", 0.9649, 0.4179, 0.9142], ["In", 0.2685, 0.592, 0.5787], ["In", 0.0983, 0.1576, 0.9271], ["O", 0.2691, 0.4729, 0.9541], ["O", 0.94, 0.7868, 0.618], ["O", 0.8971, 0.7428, 0.5431], ["O", 0.8986, 0.5043, 0.691], ["In", 0.8326, 0.9725, 0.7893], ["O", 0.7489, 0.3676, 0.644], ["O", 0.9352, 0.2806, 0.7408], ["O", 0.9927, 0.5303, 0.8627], ["O", 0.3647, 0.3735, 0.5208], ["O", 0.1982, 0.2421, 0.4611], ["O", 0.7657, 0.3796, 0.8013], ["O", 0.2379, 0.8022, 0.4587], ["In", 0.1773, 0.9479, 0.4909], ["O", 0.9353, 0.0971, 0.8257], ["O", 0.4714, 0.8224, 0.6571], ["O", 0.9173, 0.0624, 0.7458], ["O", 0.9793, 0.797, 0.9448], ["O", 0.7694, 0.6012, 0.643], ["O", 0.8758, 0.5164, 0.5864], ["O", 0.1489, 0.659, 0.9883], ["Ti", 0.2975, 0.9994, 0.8838], ["O", 0.9419, 0.5221, 0.7924], ["In", 0.5624, 0.7894, 0.7888], ["In", 0.1737, 0.6569, 0.492], ["O", 0.5135, 0.5268, 0.464], ["In", 0.8061, 0.6883, 0.5893], ["O", 0.5315, 0.2447, 0.8066], ["O", 0.981, 0.8796, 0.8068], ["O", 0.3923, 0.3637, 0.4346], ["In", 0.2621, 0.5472, 0.9023], ["O", 0.4099, 0.921, 0.4297], ["O", 0.8024, 0.5067, 0.4991], ["O", 0.9453, 0.3954, 0.4452], ["O", 0.584, 0.1883, 0.6336], ["O", 0.249, 0.5235, 0.4628], ["O", 0.5325, 0.8984, 0.7389], ["O", 0.6307, 0.1206, 0.9836], ["O", 0.1875, 0.6882, 0.878], ["O", 0.4425, 0.7321, 0.8295], ["O", 0.1747, 0.5974, 0.801], ["Ti", 0.7245, 0.7997, 0.8591], ["Ti", 0.5294, 0.6001, 0.8529], ["O", 0.4309, 0.494, 0.8316], ["O", 0.1704, 0.0968, 0.8711], ["O", 0.1833, 0.1636, 0.7189], ["In", 0.3172, 0.8594, 0.6298], ["In", 0.7157, 0.0887, 0.6462], ["Ti", 0.3906, 0.2528, 0.9243], ["Ti", 0.1956, 0.0781, 0.5828], ["Ti", 0.8225, 0.1692, 0.7228], ["In", 0.0556, 0.811, 0.5732], ["O", 0.1233, 0.8037, 0.5205], ["O", 0.9975, 0.5795, 0.9356], ["O", 0.5997, 0.7578, 0.888], ["O", 0.8445, 0.699, 0.8628], ["Ti", 0.5711, 0.7084, 0.64], ["O", 0.1083, 0.5409, 0.5524], ["Ti", 0.0019, 0.4369, 0.5683], ["Ti", 0.3765, 0.4978, 0.4914], ["Ti", 0.2982, 0.9977, 0.7948], ["O", 0.1955, 0.4375, 0.8616]]}, "structure_after_r2scan": {"lattice_angstrom": [[11.592, 0.0, 0.0], [0.0, 11.592, 0.0], [0.0, 0.0, 35.151]], "sites_fractional": [["Ge", 0.9951, 0.9689, 0.4119], ["Ge", 0.2543, 0.2876, 0.4173], ["Ge", 0.0033, 0.5134, 0.4172], ["Ge", 0.3043, 0.8168, 0.4124], ["Ge", 0.5103, 0.0123, 0.4035], ["Ge", 0.7111, 0.2053, 0.4209], ["Ge", 0.488, 0.4649, 0.4188], ["Ge", 0.7693, 0.7834, 0.4124], ["Ge", 0.1338, 0.4005, 0.3742], ["Sn", 0.3587, 0.1401, 0.3717], ["Ge", 0.1384, 0.8771, 0.3701], ["Sn", 0.3874, 0.6299, 0.379], ["Ge", 0.6252, 0.3592, 0.3767], ["Sn", 0.8798, 0.1286, 0.3769], ["Ge", 0.6346, 0.8838, 0.3685], ["Sn", 0.867, 0.6258, 0.3714], ["Ge", 0.009, 0.2635, 0.3332], ["Ge", 0.2463, 0.0008, 0.3276], ["Ge", 0.0083, 0.7518, 0.3301], ["Ge", 0.2558, 0.5103, 0.3305], ["Ge", 0.5018, 0.2557, 0.3298], ["Ge", 0.7566, 0.0057, 0.3287], ["Ge", 0.509, 0.7538, 0.3306], ["Ge", 0.7406, 0.4882, 0.3309], ["Ge", 0.125, 0.125, 0.2899], ["Ge", 0.375, 0.375, 0.2899], ["Ge", 0.125, 0.625, 0.2899], ["Ge", 0.375, 0.875, 0.2899], ["Ge", 0.625, 0.125, 0.2899], ["Ge", 0.875, 0.375, 0.2899], ["Ge", 0.625, 0.625, 0.2899], ["Ge", 0.875, 0.875, 0.2899], ["Ge", 0.0041, 0.9959, 0.2501], ["Ge", 0.2459, 0.2541, 0.2501], ["Ge", 0.0041, 0.4959, 0.2501], ["Ge", 0.2459, 0.7541, 0.2501], ["Ge", 0.5041, 0.9959, 0.2501], ["Ge", 0.7459, 0.2541, 0.2501], ["Ge", 0.5041, 0.4959, 0.2501], ["Ge", 0.7459, 0.7541, 0.2501], ["Ge", 0.125, 0.375, 0.2075], ["Sn", 0.375, 0.125, 0.2075], ["Ge", 0.125, 0.875, 0.2075], ["Sn", 0.375, 0.625, 0.2075], ["Ge", 0.625, 0.375, 0.2075], ["Sn", 0.875, 0.125, 0.2075], ["Ge", 0.625, 0.875, 0.2075], ["Sn", 0.875, 0.625, 0.2075], ["Ge", 0.0041, 0.2541, 0.1649], ["Ge", 0.2459, 0.9959, 0.1649], ["Ge", 0.0041, 0.7541, 0.1649], ["Ge", 0.2459, 0.4959, 0.1649], ["Ge", 0.5041, 0.2541, 0.1649], ["Ge", 0.7459, 0.9959, 0.1649], ["Ge", 0.5041, 0.7541, 0.1649], ["Ge", 0.7459, 0.4959, 0.1649], ["Ge", 0.125, 0.125, 0.125], ["Ge", 0.375, 0.375, 0.125], ["Ge", 0.125, 0.625, 0.125], ["Ge", 0.375, 0.875, 0.125], ["Ge", 0.625, 0.125, 0.125], ["Ge", 0.875, 0.375, 0.125], ["Ge", 0.625, 0.625, 0.125], ["Ge", 0.875, 0.875, 0.125], ["Ge", 0.0102, 0.989, 0.0849], ["Ge", 0.2545, 0.2476, 0.0832], ["Ge", 0.0048, 0.4969, 0.0847], ["Ge", 0.2396, 0.7603, 0.0829], ["Ge", 0.4971, 0.994, 0.0843], ["Ge", 0.7453, 0.2565, 0.0871], ["Ge", 0.5036, 0.4909, 0.0859], ["Ge", 0.7549, 0.7501, 0.0834], ["Ge", 0.1319, 0.3792, 0.0445], ["Sn", 0.3636, 0.1047, 0.0348], ["Ge", 0.0909, 0.8463, 0.0377], ["Sn", 0.3747, 0.6213, 0.0444], ["Ge", 0.6205, 0.3656, 0.0439], ["Sn", 0.8712, 0.1214, 0.0475], ["Ge", 0.6238, 0.8698, 0.0455], ["Sn", 0.8802, 0.6138, 0.0356], ["Ge", 0.009, 0.2488, 0.0091], ["Ge", 0.1901, 0.9993, 0.9948], ["Ge", 0.011, 0.6516, 0.9745], ["Ge", 0.2432, 0.5024, 0.9987], ["Ge", 0.5355, 0.2139, 0.0025], ["Ge", 0.7278, 0.0071, 0.0066], ["Ge", 0.533, 0.7204, 0.0054], ["Ge", 0.7154, 0.4967, 0.9975], ["O", 0.2695, 0.831, 0.7748], ["O", 0.64, 0.0192, 0.7056], ["O", 0.0449, 0.9686, 0.5819], ["Ti", 0.5365, 0.516, 0.7345], ["O", 0.0156, 0.6143, 0.4576], ["In", 0.1676, 0.3011, 0.6336], ["O", 0.6372, 0.1705, 0.8855], ["O", 0.9823, 0.3151, 0.5218], ["O", 0.4596, 0.7793, 0.9658], ["In", 0.8188, 0.1693, 0.875], ["Ti", 0.0325, 0.477, 0.8222], ["O", 0.6317, 0.7012, 0.6832], ["O", 0.7404, 0.424, 0.9534], ["In", 0.5732, 0.2875, 0.675], ["O", 0.2823, 0.3272, 0.7621], ["In", 0.1793, 0.2569, 0.514], ["O", 0.2002, 0.2621, 0.9147], ["O", 0.051, 0.0213, 0.4544], ["O", 0.8191, 0.1338, 0.6768], ["O", 0.458, 0.6428, 0.7479], ["O", 0.1895, 0.0799, 0.5267], ["O", 0.9728, 0.2893, 0.9623], ["O", 0.7567, 0.2579, 0.4656], ["O", 0.3287, 0.8563, 0.9022], ["O", 0.489, 0.4514, 0.6878], ["O", 0.6785, 0.2854, 0.7262], ["O", 0.7281, 0.7236, 0.4562], ["O", 0.7259, 0.8257, 0.7465], ["Ti", 0.9028, 0.8389, 0.6603], ["In", 0.4757, 0.1413, 0.8631], ["Ti", 0.8672, 0.9118, 0.9268], ["O", 0.257, 0.4595, 0.6216], ["O", 0.8943, 0.8621, 0.4276], ["Ti", 0.8709, 0.3564, 0.4833], ["O", 0.3046, 0.6352, 0.6863], ["Ti", 0.6464, 0.8529, 0.7067], ["In", 0.3355, 0.7771, 0.7225], ["O", 0.8003, 0.9174, 0.9741], ["O", 0.3782, 0.6013, 0.9014], ["O", 0.6169, 0.6278, 0.8222], ["O", 0.6574, 0.1152, 0.7733], ["O", 0.2836, 0.9771, 0.5903], ["Ti", 0.7802, 0.6088, 0.6912], ["O", 0.1345, 0.2522, 0.5757], ["O", 0.1962, 0.7249, 0.599], ["Ti", 0.353, 0.5121, 0.6613], ["O", 0.7794, 0.3488, 0.8818], ["O", 0.2607, 0.9014, 0.6809], ["O", 0.1821, 0.9943, 0.9436], ["O", 0.3558, 0.0187, 0.8433], ["O", 0.6445, 0.708, 0.5918], ["O", 0.0152, 0.94, 0.6738], ["Ti", 0.4245, 0.7474, 0.917], ["O", 0.654, 0.8702, 0.8198], ["Ti", 0.6158, 0.2752, 0.7787], ["In", 0.8264, 0.414, 0.7497], ["O", 0.3427, 0.0627, 0.7648], ["Ti", 0.2941, 0.2374, 0.721], ["In", 0.9733, 0.6879, 0.8872], ["O", 0.605, 0.0981, 0.4331], ["O", 0.4476, 0.201, 0.7129], ["O", 0.2763, 0.2514, 0.8361], ["O", 0.9744, 0.8784, 0.8846], ["In", 0.6181, 0.344, 0.9119], ["O", 0.4952, 0.2864, 0.9596], ["O", 0.4366, 0.3193, 0.8896], ["O", 0.7504, 0.8916, 0.6581], ["O", 0.6223, 0.6133, 0.9836], ["In", 0.229, 0.7137, 0.8264], ["O", 0.1633, 0.1161, 0.6374], ["In", 0.8596, 0.6567, 0.4871], ["In", 0.7592, 0.5065, 0.8413], ["O", 0.9864, 0.2563, 0.887], ["O", 0.8837, 0.7246, 0.6947], ["O", 0.3667, 0.1097, 0.9122], ["O", 0.0506, 0.3109, 0.8142], ["O", 0.8924, 0.0663, 0.9217], ["O", 0.5085, 0.4009, 0.767], ["Ti", 0.1365, 0.2763, 0.8617], ["O", 0.1812, 0.8858, 0.8423], ["O", 0.7407, 0.8923, 0.8967], ["Ti", 0.8485, 0.419, 0.641], ["O", 0.6941, 0.541, 0.7342], ["O", 0.1163, 0.046, 0.7971], ["O", 0.313, 0.6033, 0.5229], ["In", 0.988, 0.1622, 0.7844], ["O", 0.4446, 0.5855, 0.6254], ["Ti", 0.0293, 0.9475, 0.841], ["Ti", 0.3674, 0.3396, 0.8065], ["O", 0.6015, 0.4911, 0.8763], ["O", 0.1028, 0.133, 0.9911], ["O", 0.2721, 0.3387, 0.6812], ["Ti", 0.1502, 0.0208, 0.6785], ["In", 0.506, 0.0538, 0.7445], ["O", 0.9948, 0.3504, 0.6268], ["In", 0.9092, 0.4012, 0.9192], ["In", 0.252, 0.5678, 0.5756], ["In", 0.0594, 0.1432, 0.9304], ["O", 0.2836, 0.429, 0.9553], ["O", 0.9259, 0.7593, 0.6169], ["O", 0.8958, 0.711, 0.5415], ["O", 0.8726, 0.474, 0.6935], ["In", 0.7996, 0.9376, 0.7912], ["O", 0.7265, 0.3376, 0.6452], ["O", 0.8986, 0.2539, 0.7442], ["O", 0.9397, 0.5133, 0.865], ["O", 0.3186, 0.3639, 0.519], ["O", 0.1782, 0.2382, 0.4562], ["O", 0.7225, 0.3538, 0.8022], ["O", 0.2341, 0.8098, 0.4573], ["In", 0.1599, 0.9446, 0.4903], ["O", 0.8918, 0.0749, 0.8301], ["O", 0.4764, 0.8237, 0.6401], ["O", 0.8774, 0.0378, 0.7504], ["O", 0.9573, 0.7632, 0.9443], ["O", 0.7672, 0.5718, 0.6414], ["O", 0.8636, 0.464, 0.586], ["O", 0.17, 0.6257, 0.9747], ["Ti", 0.262, 0.9968, 0.8912], ["O", 0.8942, 0.5044, 0.7945], ["In", 0.5362, 0.7562, 0.789], ["In", 0.1733, 0.6612, 0.4852], ["O", 0.503, 0.5099, 0.4668], ["In", 0.8066, 0.6397, 0.5854], ["O", 0.4914, 0.2324, 0.8112], ["O", 0.9507, 0.8583, 0.8096], ["O", 0.383, 0.3573, 0.4352], ["In", 0.2039, 0.5375, 0.9123], ["O", 0.4127, 0.9166, 0.4287], ["O", 0.8147, 0.4873, 0.499], ["O", 0.9465, 0.3883, 0.4398], ["O", 0.556, 0.1596, 0.6354], ["O", 0.2451, 0.526, 0.455], ["O", 0.4988, 0.8646, 0.7368], ["O", 0.6394, 0.1141, 0.9838], ["O", 0.1491, 0.6751, 0.8801], ["O", 0.4087, 0.7116, 0.8296], ["O", 0.1282, 0.5818, 0.804], ["Ti", 0.6856, 0.7843, 0.8647], ["Ti", 0.4827, 0.578, 0.8558], ["O", 0.3893, 0.4778, 0.83], ["O", 0.1275, 0.0773, 0.8754], ["O", 0.1724, 0.1299, 0.7143], ["In", 0.3069, 0.8396, 0.6249], ["In", 0.6856, 0.0561, 0.6468], ["Ti", 0.3529, 0.2737, 0.9281], ["Ti", 0.1619, 0.0642, 0.5808], ["Ti", 0.7851, 0.1427, 0.7251], ["In", 0.0412, 0.7914, 0.5715], ["O", 0.1122, 0.7956, 0.5186], ["O", 0.0046, 0.5453, 0.9358], ["O", 0.556, 0.7346, 0.8891], ["O", 0.8015, 0.683, 0.8665], ["Ti", 0.5596, 0.6953, 0.6329], ["O", 0.0897, 0.5032, 0.5593], ["Ti", 0.0008, 0.3865, 0.5701], ["Ti", 0.3562, 0.4795, 0.4876], ["Ti", 0.2604, 0.9813, 0.7991], ["O", 0.1478, 0.4305, 0.8668]]}, "definitions": "The barrier for holes is the channel's valence edge less the insulator's, and that for electrons is the insulator's conduction edge less the channel's. By our own rule, the glass's valence edge passes over one filled level for every 20 anions, which in oxides usually puts it 0.2 to 0.7 eV under the highest, and with nitrogen can put it further. Its conduction edge passes over up to as many empty levels that are spread over fewer than ten atoms.", "notes_on_the_results": {"caveats": ["The channel has next to no gap in this calculation, and any that the real one has would lower the barrier for electrons."]}, "run_times": ["r²SCAN and HSE06 on the channel's crystal in our DFT code (8 atoms): 55 s on 16 vCPUs (Intel Xeon).", "melt, quench and vibrations of the glass with PET-MAD, 6 runs (110 atoms): 2,303 to 4,123 s each on 4 vCPUs (AMD EPYC).", "r²SCAN relaxation of the glass in our DFT code, 6 runs (110 atoms): 194 to 642 s each on 16 vCPUs (AMD EPYC).", "levels of the glass in our DFT code, once with HSE06 and twice with dielectric-dependent PBE0, 6 runs (110 atoms): 297 to 494 s each on 16 vCPUs (AMD EPYC).", "melt and quench of the insulator on the channel with PET-MAD, 10 runs (247 atoms): 1,132 to 3,773 s each on 16 vCPUs (AMD EPYC).", "r²SCAN relaxation of the stack in our DFT code, 10 runs (247 atoms): 368 to 1,317 s each on 16 vCPUs (AMD EPYC, Intel Xeon)."]}